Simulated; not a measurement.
{"formula": "Ti2CS", "space_group": "P6_3/mmc", "property": "the elastic constants, and the bulk, shear and Young's moduli", "method": {"name": "small strains, starting from the crystal as relaxed in rev-vdW-DF2", "program": "VASP 6.6.1", "run_in": "rev-vdW-DF2", "as_run": ["VASP strained the relaxed crystal, in rev-vdW-DF2."], "in_general": "The cell is strained slightly along each independent direction, its atoms are relaxed, and the elastic constants are read from the stresses, in the ground state's own method and magnetic order. The moduli are Hill's means for a dense polycrystal at 0 K. They say how a perfect crystal gives at first, and nothing of when it yields or breaks. Our DFT code, VASP or ABINIT gives the forces and stresses, and our own scripts fit the constants to them. Outside our DFT code they also relax the atoms, and they correct VASP's stress for its cutoff."}, "notes": ["VASP strained the relaxed crystal, in rev-vdW-DF2."], "values": {"bulk_modulus_in_GPa": 187, "shear_modulus_in_GPa": 139, "Young's_modulus_in_GPa": 334}, "structure": {"cell": {"a": 3.188, "c": 11.214}, "sites": [["Ti", "4f", "1/3", "2/3", 0.5994], ["C", "2a", 0, 0, 0], ["S", "2c", "1/3", "2/3", 0.25]], "relaxed_in": "rev-vdW-DF2", "starting_structure": "a measured one from the Crystallography Open Database"}, "notes_on_the_results": {"notes": ["Elastic constants in GPa (atoms relaxed under strains of about 2%, x along a and y in the plane of a and b): C₁₁ = 343, C₁₂ = 101, C₁₃ = 109, C₃₃ = 365, C₄₄ = 169.", "A polycrystal, by Hill's mean: bulk modulus 187 GPa, shear modulus 139 GPa, Young's modulus 334 GPa, Poisson's ratio 0.20."]}, "run_times": {"this_calculation": ["The learned potential PET-OMat, finite-difference Hessian to precondition DFT's relaxation, 4 runs (8 atoms): 7 to 10 s each on 4 vCPUs (Intel Xeon), summing to 33 s.", "VASP, rev-vdW-DF2 relaxation in a fixed cell for the elastic constants, 4 runs (8 atoms, 2,646 k-points): from 8.3 min to 34 min (both of those: 3 steps) on 16 vCPUs (AMD EPYC), summing to 73 min.", "Together these used 19 vCPU-hours."]}}